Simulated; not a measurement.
{"formula": "AgMnSe2", "space_group": "P-3m1", "property": "optical response and colour of a metal", "method": {"name": "r²SCAN", "program": "dft", "known_error": "In our tests on 21 metals, its reflectance near 633 nm missed the measured one by 4 percentage points in the median, but by 19 to 28 in copper, TiN and AuAl₂, and in an earlier test by 38 in VN."}, "notes": ["The spectrum is that of independent particles, without local fields or spin–orbit coupling. The free electrons' damping isn't calculated, but taken as 0.1 eV. The transitions between bands are smeared by 0.1 eV, and their lifetimes, which would smooth peaks and dips, are left out.", "A reflectance is a flat surface's at normal incidence, and the colour is that of its mirror reflection in daylight. They and ε are means over polarisations. The film is free-standing and has that mean ε, and the sunlight is AM1.5G. The sphere is far smaller than the wavelength, and a value for a range is a mean over photon energy. The dip is the lowest clear local minimum from 390 to 750 nm, and its place is only rough.", "r²SCAN puts the filled d bands of Ag too high, so any transitions from them begin too low, in a true metal by some tenths of an eV. These are the figures of the magnetic order that is given, and can change much with that order. The plasma energy and colour can be far off if the moments are false.", "The lowest plasmon is taken as the first energy at which ε₁ rises through zero with an ε₂ under 2, or under 5 if that zero is sharp. The strongest peak of energy loss can lie far higher. Over 8 eV ε₁ often grazes zero, so the plasmon can be many eV wide, and another zero could have counted. Its energy hasn't been tested against measurement.", "The remaining notes are on the crystal's structure and ground state.", "Without a U, r²SCAN can turn an insulating sulfide or selenide with moments into a metal, as r²SCAN did GaV₄S₈ in our tests, though most such metals had no gap in HSE06 either.", "r²SCAN can give a metal moments that are too large, or that the real one lacks, and can choose the wrong order."], "caution": "The crystal's structure or ground state is in some doubt; see the notes after the results.", "values": {"unscreened_plasma_energy_of_free_electrons_eV": 2.86, "least_unscreened_plasma_energy_over_polarisations_eV": 2.48, "polarisation_of_plasmon_and_onset": "along c", "lowest_plasmon_eV": 17.25, "interband_onset_eV": null, "reflectance_percent": {"450 nm": 31, "550 nm": 24, "633 nm": 21, "650 nm": 21}, "permittivity_at_633_nm": {"ε1": 3.4, "ε2": 4.1}, "dip_in_reflectance": {"wavelength_nm": 620, "reflectance_percent": 21}, "interband_ε2": {"0.5 eV": 59, "0.75 eV": 35, "1 eV": 11, "1.25 eV": 7.7, "1.5 eV": 4.7, "2 eV": 3.9, "3 eV": 7.4, "5 eV": 5.2}, "colour_CIELAB": {"L*": 56, "a*": -4, "b*": -10, "C*": 11}, "sunlight_absorbed_by_an_opaque_piece_percent": 58, "daylight_through_a_10_nm_film_percent": 60, "width_of_hyperbolic_range_eV": 0.0, "absorption_of_a_small_sphere_in_water_um2_per_um3": {"400 to 700 nm": 14, "700 to 1350 nm": 17}, "mean_interband_ε2_from_800_to_2500_nm": 21}, "structure": {"cell": {"a": 3.82, "c": 6.427}, "sites": [["Ag", "1a", 0, 0, 0], ["Mn", "1b", 0, 0, 0.5], ["Se", "2d", "1/3", "2/3", 0.2766]], "relaxed_in": "r²SCAN", "starting_structure": "a calculated one from the Alexandria database"}, "ground_state": {"method": "r²SCAN", "program": "dft", "energy_above_hull_meV_per_atom": 26, "magnetic_order": "ferromagnetic"}, "notes_on_the_results": {"notes": ["The free electrons' plasma energy is 2.86 eV (2.5 across c and 3.5 along c). The plasmon is given for light polarised along c, where the crystal conducts best. That polarisation's ε₁ first rises through zero at 1.62 eV, but with an ε₂ of 3.5 that is too damped to count as a plasmon. With such a loss a zero counts only if its width is under a fifth of its energy, and this one's width is 0.36 eV. The lowest zero that is sharp, or has little loss, is the plasmon at 17.25 eV.", "Up to 8 eV, the mean ε₂ of the transitions between bands has local peaks of 60 at 0.5 eV and 8.8 at 3.7 eV. For light polarised along c, the ε₂ of the transitions between bands is already over 1 at 0.3 eV, the lowest energy that is looked at, so no onset is given. A clear window, in which it stays under 1 just above the plasmon, is looked for only where the plasmon lies under 5 eV.", "At 633 nm, depending on the polarisation, it reflects 20% across c and 23% along c, a contrast of 3 points.", "Between 0.5 and 5 eV, a small sphere of it in water absorbs with its most prominent peak at 1.51 eV, where its cross-section for each volume is 31 μm² per μm³ and ε is −2.0 + 4.3i. By 5 eV that cross-section has risen further, to 49. The sphere's plasmon needs ε₁ near −3.5 and a small ε₂.", "From 4.31 eV to 4.63 eV, ε₁ is negative for one polarisation and positive for another, and that is the widest of several such stretches. But to count as hyperbolic it has to be larger in size than ε₂ in both, and no such range is 0.05 eV wide. Within that stretch it comes nearest at 4.44 eV, where ε is 2.0 + 6.0i across c and −0.53 + 8.8i along c.", "The remaining notes are on the crystal's structure and ground state.", "The Mn ions lie on a symmetry axis and, by a rough count from the net moment, may have their d level partly filled, and no run started from a Jahn–Teller distortion that alternates from ion to ion. So r²SCAN could have missed a gap that needs such a distortion, or an order of the orbitals or charges."]}, "run_times": {"this_property": ["r²SCAN single point with independent-particle optics (4 atoms, 3,179 k-points, 65 bands, k·p interpolation between the k-points, spin-polarised): 95 s on 16 vCPUs (Intel Xeon)."]}}